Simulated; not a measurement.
{"title": "Solution and diffusion of Br in amorphous Ti₃₇Al₂₇C₃₆", "host": "amorphous Ti₃₇Al₂₇C₃₆", "guest": "Br", "method": "Plane-wave PAW DFT in VASP 6.6.1, as means over periodic cells of 100 to 120 atoms that learned potentials quenched. The learned potential PET-MAD-S 1.6 mapped the guest's sites and hops. r²SCAN chose among them, and relaxed the lowest site and the highest saddle. PBEsol and RPBE are single points on those structures, scaled to their own volumes of the host, and may themselves prefer others. The searches, relaxations and vibrations used 400 eV, the k-point (¼, ¼, ¼), Gaussian smearing of 0.15 eV and, for most elements, cheaper PAW files. The final single points used 500 eV, a shifted 2×2×2 mesh and smearing of 0.1 eV, extrapolated to none, with the files C_GW_new, Al, Ti_sv, Br_GW. Atoms were moved without spin. r²SCAN's final run was repeated from starting moments for the glass alone, and for another structure if that or a rough test of its own gained over 0.01 eV. The lower counts, and the other methods have no spin. r²SCAN favours moments, so a few μB in a cell needn't mean that the real glass is magnetic. The potential's own forces on the glass alone were subtracted from it, and we added weak springs against the glass's rearrangements, which it puts too low. Sites and tops were ranked by DFT's single points, less the potential's estimate of their further relaxation, and it also chose the steps of DFT's relaxations. The highest saddle was converged on DFT's forces, has a negative curvature along its mode, and was relaxed to both sides. The energies of the other sites and tops are r²SCAN's single points at structures that the potential relaxed, and so are too high, and can lie over the converged saddle. The chain's neighbours and jumps are all the potential's, and its sample of places is spread evenly over the potential's ranking.", "lab_check": "This sort of case hasn't been checked against measurements. For H in metallic glasses, the same calculation mostly gave barriers that were too high, by 30 to 80%, and too low a D.", "known_errors": "Six cells with H, O or F were repeated in r²SCAN in four ways: on a 3×3×3 mesh, at 600 eV with more exact PAW files, relaxed on the final settings, and in a second program (our DFT code). The activation energy of diffusion moved by at most 0.08 eV or 6%, and the solution energy by at most 0.03 eV or 14% for H, and 0.11 eV or 3% for O and F. The search can err by more. A harder map, from another seed, changed neither energy in three cells with H. In six with O or F it left the solution energy alone, and changed the activation energy by −7 to +3%, or once by −13% through a fall of the glass's own. In three with Cl it moved the solution energy by −0.9 to +0.2 eV (up to 70%), and the activation energy by −8 to +39%. Relaxing four more sites in DFT gave a lower total energy in 2 of 12 cells with O or F, by 8 and 24% of the activation energy, perhaps through falls of the glass's own. No other guest had these tests. They came before a further search, with the guest in each host atom's place, which a cell names if it had it. Between the cells of one glass, the activation energy of diffusion has a standard deviation of about 15%. The solution energy's is 0.06 eV for H in alloys and 0.2 eV in nitrides and carbides (of a typical 0.4 eV), 0.2 to 0.3 eV for N, O and F (about 10%), 0.3 to 0.4 eV for B, C and Cl (35 to 50%), and 0.2, 0.45 and 0.7 eV for He, S and Ar (about 20%). Br's is 0.7 eV, as large as its typical value. A smaller difference between two hosts may be chance.", "the_host": {"cells": "3 periodic cells with no surface, chosen from four or five for a low energy and no strong Bragg peak, though so small a cell can be partly ordered or demixed. Learned potentials quenched them from the melt (NEP89, under 1 GPa, at about 8 and 10 K/ps; PET-MAD-S 1.6 at about 200 K/ps). The learned PET-MAD-S 1.6 annealed each briefly and kept whichever of 550 or more local disturbances, swaps of unlike atoms among them, lowered it, and r²SCAN relaxed it to about zero stress, in our DFT code, which also gave its density and modulus. Such a glass can still settle further, and a deposited film can be more porous, less pure or crystalline.", "atoms_in_a_cell": {"Al": 30, "C": 40, "Ti": 40}, "density_g_cm3": 3.9, "rough_bulk_modulus_GPa": 140}, "definitions": "The guest is one added, neutral atom in a cell of fixed size. No atom is taken out, so a slow reaction with the film could end lower. Its solution energy is that of the lowest site found, over the glass and one atom's share of Br₂ gas, in the same method. The activation energy of permeation is that of the highest saddle on the lowest chain of hops found that repeats without end, in whichever direction is easiest, from the same zero, and can be negative. That of diffusion is the difference of the two. Both are for a dilute guest that has found the lowest site, with no pores, surfaces or other guests, and none of the three includes vibrations. A chain restores the glass once in each period, so any easier way that leaves it changed, as by trading places with its atoms, is missed. Sites at which the potential shows that the glass has had a fall of its own aren't used. Where DFT still finds that the glass's moves at the site or the saddle lower it without the guest, that energy counts from the lower glass. The guest's own damage can hide such a fall, and none is taken out of the total energies of the chain and the other places. Vibrations are the guest's own, harmonic, with the host held, and at the saddle the two highest count. All three can be real there, since the unstable mode also moves the host. A zero-point term is to be added to its energy. D can be off by several orders of magnitude, and by most when cold. It's the chain's mean squared jump times the quantum harmonic rate from the lowest site over the highest saddle, with no tunnelling, no other sites filled and no other saddles. Its mean over the cells is geometric. A partial volume comes from the rise in pressure and the host's rough bulk modulus, and so does the estimated change at a relaxed volume, which isn't included in any value. Neighbours are at most 15% farther than the nearest atom, or 28% once each distance is divided by the sum of the two covalent radii. atoms_near gives the x, y and z from the guest, in Å, of the atoms within 3.4 Å. Charges are Bader's.", "means_over_the_cells": {"solution_energy_eV": {"r²SCAN": -0.12, "PBEsol": -0.28, "RPBE": 0.34}, "activation_energy_of_permeation_eV": {"r²SCAN": 3.3, "PBEsol": 2.94, "RPBE": 3.42}, "activation_energy_of_diffusion_eV": {"r²SCAN": 3.42, "PBEsol": 3.22, "RPBE": 3.08}, "zero-point_terms_eV": {"r²SCAN": {"solution_energy": 0.02, "activation_energy_of_permeation": 0.01, "activation_energy_of_diffusion": -0.01}}, "log10_of_D_in_m²_per_s": {"25 °C": {"r²SCAN": -64.8, "PBEsol": -61.5, "RPBE": -59.2, "spread": 5.7}, "100 °C": {"r²SCAN": -53.2, "PBEsol": -50.6, "RPBE": -48.7, "spread": 4.5}, "400 °C": {"r²SCAN": -32.6, "PBEsol": -31.2, "RPBE": -30.1, "spread": 2.5}}, "log10_of_the_ideal_gas's_pressure_in_bar_that_half_fills_the_lowest_site": {"25 °C": {"r²SCAN": 5.9, "PBEsol": 0.4, "RPBE": 21.6, "spread": 21.2}, "100 °C": {"r²SCAN": 6.6, "PBEsol": 2.2, "RPBE": 19.1, "spread": 16.9}, "400 °C": {"r²SCAN": 7.6, "PBEsol": 5.2, "RPBE": 14.6, "spread": 9.4}}}, "methods_agree_on_the_sign_of": {"solution_energy": false, "activation_energy_of_permeation": true}, "methods'_spread_as_a_%_of_the_activation_energy_of_diffusion": 10, "by_cell": {"cell 1": {"search": "On the potential, 220 starts, 100 shakes of the lower sites and 621 rough paths gave sites at 79 places over 1 Å apart, and 28 saddles. No saddles were found to join 13 of the paths that were refined, which count by their highest points. Of its 208 minima, 7 weren't used, as the glass there had made a move that, on the potential, also lowers it without the guest. In its further search for the lowest site, 1166 starts had the guest in a host atom's place, and that atom in a hole beside it.", "solution_energy_eV": {"r²SCAN": -0.31, "PBEsol": -0.64, "RPBE": 0.19}, "activation_energy_of_permeation_eV": {"r²SCAN": 3.98, "PBEsol": 3.56, "RPBE": 4.02}, "activation_energy_of_diffusion_eV": {"r²SCAN": 4.29, "PBEsol": 4.2, "RPBE": 3.84}, "r²SCAN": {"lowest_site": {"neighbours_Å": "Ti 2.54, Al 2.54, Ti 2.72, Ti 2.75, Al 2.79, Ti 2.93, Ti 3.18", "charge_e": -0.92, "cell's_moment_μB": {"with_the_guest": 0.0, "glass_alone": 0.0}, "wavenumbers_per_cm": "138, 152, 194", "partial_volume_Å³": 15.6, "estimated_change_at_a_relaxed_volume_eV": -0.07, "host's_largest_move_Å": "Al 1.53", "without_the_guest": "the glass relaxes back", "atoms_near": "Ti -0.99 2.33 -0.13; Al 2.54 0.08 -0.04; Ti 1.00 1.74 -1.83; Ti -1.31 -0.25 -2.40; Al -2.78 0.06 -0.12; Ti 1.48 -1.72 1.86; C 2.19 -1.99 -0.12; Ti 0.57 -2.72 -1.53; C -0.23 2.30 2.31; Al -0.92 -2.79 1.49; C -1.33 2.07 -2.27"}, "highest_saddle": {"neighbours_Å": "Al 2.35, Ti 2.44, Al 2.60, Ti 2.64, Al 2.69", "charge_e": -1.09, "cell's_moment_μB": {"with_the_guest": 0.0, "glass_alone": 0.0}, "wavenumbers_per_cm": "114, 140, 229", "partial_volume_Å³": 28.8, "estimated_change_at_a_relaxed_volume_eV": -0.26, "host's_largest_move_Å": "Al 1.66", "without_the_guest": "the glass relaxes back", "atoms_near": "Al -0.63 -1.83 1.33; Ti 1.56 1.72 -0.76; Al -1.57 2.07 -0.02; Ti -0.11 1.41 2.23; Al 0.56 -0.82 -2.51; C 0.33 2.67 0.61; Al -2.85 -0.48 -0.71; C 0.96 -2.81 0.94; Al 2.42 -2.10 -0.20; Al 0.10 -3.21 -0.81; C -2.21 1.57 1.95; Al -1.58 0.61 -2.92"}, "total_energies_over_the_lowest_site's_on_the_searches'_settings_eV": {"an_even_sample_of_the_places": [["2 Al, 3 Ti", 0.93], ["2 Al, 1 C, 5 Ti", 1.32], ["2 Al, 1 C, 3 Ti", 1.48], ["2 Al, 1 C, 5 Ti", 2.78], ["5 Al, 3 Ti", 3.0], ["1 Al, 3 Ti", 3.19], ["2 Al, 2 C, 5 Ti", 3.01], ["2 Al, 3 Ti", 4.3], ["1 Al, 1 C, 5 Ti", 3.79], ["3 Al, 2 C, 3 Ti", 5.21]], "one_period_of_the_chain": [{"from": "3 Al, 4 Ti", "site_eV": 2.62, "jump_Å": 3.4, "through": "3 Al, 2 Ti", "converged_saddle_eV": 4.34}, {"from": "5 Al, 3 Ti", "site_eV": 3.0, "jump_Å": 0.2, "saddle": "none on the potential"}, {"from": "5 Al, 4 Ti", "site_eV": 2.76, "jump_Å": 0.2, "through": "5 Al, 4 Ti", "top_eV": 2.84}, {"from": "5 Al, 4 Ti", "site_eV": 2.84, "jump_Å": 1.8, "through": "4 Al, 4 Ti", "top_eV": 3.17}, {"from": "3 Al, 1 C, 3 Ti", "site_eV": 2.05, "jump_Å": 1.1, "through": "5 Al, 1 C, 4 Ti", "top_eV": 2.38}, {"from": "3 Al, 1 C, 4 Ti", "site_eV": 2.35, "jump_Å": 3.6, "through": "3 Al, 1 C, 2 Ti", "rough_path's_top_eV": 4.34}, {"from": "4 Al, 1 C, 3 Ti", "site_eV": 0.84, "jump_Å": 1.1, "through": "3 Al, 1 C, 3 Ti", "top_eV": 0.72}, {"from": "3 Al, 5 Ti", "site_eV": 0.74, "jump_Å": 0.1, "through": "3 Al, 5 Ti", "top_eV": 0.75}, {"from": "3 Al, 6 Ti", "site_eV": 0.56, "jump_Å": 0.7, "through": "2 Al, 1 C, 4 Ti", "rough_path's_top_eV": 1.01}, {"from": "2 Al, 1 C, 3 Ti", "site_eV": 1.1, "jump_Å": 0.9, "through": "2 Al, 3 Ti", "top_eV": 1.22}, {"from": "2 Al, 3 Ti", "site_eV": 1.12, "jump_Å": 2.4, "through": "2 Al, 3 Ti", "rough_path's_top_eV": 2.38}, {"from": "2 Al, 5 Ti", "site_eV": 1.71, "jump_Å": 0.5, "through": "2 Al, 4 Ti", "top_eV": 2.22}, {"from": "2 Al, 5 Ti", "site_eV": 0.28, "jump_Å": 3.2, "through": "2 Al, 5 Ti", "top_eV": 2.59}, {"from": "2 Al, 4 Ti", "site_eV": 1.88, "jump_Å": 0.2, "through": "2 Al, 4 Ti", "top_eV": 1.78}, {"from": "2 Al, 4 Ti", "site_eV": 1.64, "jump_Å": 2.0, "through": "2 Al, 4 Ti", "rough_path's_top_eV": 2.76}, {"from": "2 Al, 5 Ti", "site_eV": 2.04, "jump_Å": 0.5, "through": "2 Al, 5 Ti", "top_eV": 2.02}, {"from": "3 Al, 1 C, 5 Ti", "site_eV": 1.36, "jump_Å": 0.4, "through": "2 Al, 5 Ti", "top_eV": 2.82}, {"from": "2 Al, 5 Ti", "site_eV": 2.83, "jump_Å": 0.7, "through": "3 Al, 4 Ti", "top_eV": 2.68}]}}}, "cell 2": {"search": "On the potential, 220 starts, 100 shakes of the lower sites and 594 rough paths gave sites at 80 places over 1 Å apart, and 48 saddles. No saddles were found to join 9 of the paths that were refined, which count by their highest points. In its further search for the lowest site, 1148 starts had the guest in a host atom's place, and that atom in a hole beside it.", "solution_energy_eV": {"PBEsol": 0.11, "RPBE": 0.66}, "activation_energy_of_permeation_eV": {"r²SCAN": 2.69, "PBEsol": 2.43, "RPBE": 2.9}, "activation_energy_of_diffusion_eV": {"r²SCAN": 2.6, "PBEsol": 2.31, "RPBE": 2.25}, "r²SCAN": {"lowest_site": {"neighbours_Å": "Al 2.47, Al 2.76, Ti 2.77, Ti 2.77, Ti 2.87", "charge_e": -0.93, "cell's_moment_μB": {"with_the_guest": 0.0, "glass_alone": 0.0}, "wavenumbers_per_cm": "110, 137, 169", "partial_volume_Å³": 22.7, "estimated_change_at_a_relaxed_volume_eV": -0.19, "host's_largest_move_Å": "Al 2.60", "without_the_guest": "the glass relaxes to another state, at -0.03 eV on the searches' settings", "atoms_near": "Al 1.14 2.18 -0.17; Al -1.40 1.87 1.47; Ti 1.69 -1.76 -1.30; Ti 0.90 -2.16 1.47; Ti 1.11 1.11 2.40; C 2.72 1.40 0.85; Al -1.19 -2.51 -1.61; Al -3.10 -0.81 -0.46; C 0.38 -3.27 -0.63; C 2.68 0.03 -2.02; Al -0.75 -0.42 -3.26"}, "highest_saddle": {"neighbours_Å": "Al 2.44, Al 2.53, Ti 2.55, Ti 2.56, Ti 2.86, Ti 3.25", "charge_e": -1.11, "cell's_moment_μB": {"with_the_guest": 0.0, "glass_alone": 0.0}, "wavenumbers_per_cm": "144, 156, 209", "partial_volume_Å³": 25.3, "estimated_change_at_a_relaxed_volume_eV": -0.23, "host's_largest_move_Å": "Al 1.55", "without_the_guest": "the glass relaxes back", "atoms_near": "Al -1.96 -1.44 0.18; Al 0.41 2.44 -0.55; Ti 1.93 -0.35 -1.64; Ti 1.94 -0.24 1.65; Ti -0.99 1.70 2.08; Al 0.35 -2.63 1.28; C -2.28 -1.00 -1.81; C -2.97 0.97 0.60; Al -1.11 -1.12 2.78; C 1.20 1.48 2.63; Ti -1.39 0.92 -2.79; C 0.46 0.39 3.24; Al -0.70 -2.03 -2.51; C 3.33 -0.51 0.17"}, "total_energies_over_the_lowest_site's_on_the_searches'_settings_eV": {"an_even_sample_of_the_places": [["3 Al, 2 Ti", 1.07], ["3 Al, 1 Ti", 1.89], ["4 Al, 1 C, 3 Ti", 1.66], ["2 Al, 1 C, 5 Ti", 1.97], ["2 Al, 1 C, 5 Ti", 2.27], ["1 Al, 5 Ti", 3.23], ["1 Al, 4 Ti", 3.61], ["1 Al, 1 C, 5 Ti", 3.36], ["3 Al, 1 C, 3 Ti", 3.96], ["1 Al, 1 C, 3 Ti", 5.83]], "one_period_of_the_chain": [{"from": "1 Al, 6 Ti", "site_eV": 1.64, "jump_Å": 1.6, "through": "2 Al, 3 Ti", "converged_saddle_eV": 2.56}, {"from": "2 Al, 3 Ti", "site_eV": 2.67, "jump_Å": 0.1, "saddle": "none on the potential"}, {"from": "2 Al, 3 Ti", "site_eV": 2.73, "jump_Å": 1.9, "through": "1 Al, 2 Ti", "top_eV": 2.77}, {"from": "2 Al, 3 Ti", "site_eV": 0.85, "jump_Å": 1.7, "through": "3 Al, 3 Ti", "top_eV": 1.79}, {"from": "4 Al, 3 Ti", "site_eV": 1.58, "jump_Å": 2.5, "through": "4 Al, 1 Ti", "top_eV": 1.86}, {"from": "1 Al, 3 Ti", "site_eV": 1.01, "jump_Å": 2.3, "through": "2 Al, 3 Ti", "top_eV": 2.73}, {"from": "3 Al, 3 Ti", "site_eV": 2.01, "jump_Å": 1.1, "through": "3 Al, 3 Ti", "top_eV": 1.94}, {"from": "5 Al, 2 Ti", "site_eV": 2.0, "jump_Å": 2.0, "through": "6 Al, 2 Ti", "rough_path's_top_eV": 2.44}, {"from": "7 Al", "site_eV": 1.79, "jump_Å": 0.6, "through": "4 Al", "top_eV": 1.88}, {"from": "4 Al", "site_eV": 1.91, "jump_Å": 1.8, "through": "3 Al, 2 Ti", "top_eV": 2.36}, {"from": "3 Al, 2 Ti", "site_eV": 2.23, "jump_Å": 0.3, "through": "3 Al, 1 C, 1 Ti", "top_eV": 2.53}, {"from": "3 Al, 1 C, 1 Ti", "site_eV": 2.19, "jump_Å": 0.5, "through": "3 Al, 1 Ti", "top_eV": 2.52}, {"from": "3 Al, 1 Ti", "site_eV": 2.58, "jump_Å": 0.4, "through": "5 Al, 1 Ti", "top_eV": 2.55}, {"from": "4 Al, 1 Ti", "site_eV": 2.11, "jump_Å": 1.8, "through": "4 Al, 2 Ti", "rough_path's_top_eV": 2.09}, {"from": "2 Al, 2 Ti", "site_eV": 1.56, "jump_Å": 0.0, "saddle": "none on the potential"}, {"from": "1 Al, 2 Ti", "site_eV": 1.48, "jump_Å": 3.1, "through": "2 Al, 4 Ti", "rough_path's_top_eV": 2.3}]}}}, "cell 3": {"search": "On the potential, 220 starts, 100 shakes of the lower sites and 599 rough paths gave sites at 90 places over 1 Å apart, and 37 saddles. No saddles were found to join 8 of the paths that were refined, which count by their highest points. In its further search for the lowest site, 1138 starts had the guest in a host atom's place, and that atom in a hole beside it.", "solution_energy_eV": {"r²SCAN": -0.14, "PBEsol": -0.33, "RPBE": 0.18}, "activation_energy_of_permeation_eV": {"r²SCAN": 3.22, "PBEsol": 2.82, "RPBE": 3.34}, "activation_energy_of_diffusion_eV": {"r²SCAN": 3.36, "PBEsol": 3.15, "RPBE": 3.16}, "r²SCAN": {"lowest_site": {"neighbours_Å": "Al 2.51, Ti 2.62, Ti 2.66, Ti 2.74", "cell's_moment_μB": {"with_the_guest": 0.0, "glass_alone": 0.0}, "wavenumbers_per_cm": "131, 159, 184", "partial_volume_Å³": 28.3, "estimated_change_at_a_relaxed_volume_eV": -0.1, "host's_largest_move_Å": "C 3.47", "without_the_guest": "the glass relaxes to another state, at +1.21 eV on the searches' settings, and with only some of those moves to one at -0.05", "atoms_near": "Al 2.04 -1.34 -0.60; Ti -0.94 0.50 2.39; Ti -1.74 1.55 -1.29; Ti 1.59 1.93 -1.11; C -1.76 -2.44 -0.45; C 2.68 0.18 -1.71; Al -0.33 3.20 0.29; Al 1.67 1.63 2.31; Al -1.44 -2.66 1.50; C 2.97 -1.13 1.16"}, "highest_saddle": {"neighbours_Å": "Ti 2.43, Al 2.45, Al 2.52, Ti 2.77", "cell's_moment_μB": {"with_the_guest": 0.0, "glass_alone": 0.0}, "wavenumbers_per_cm": "122, 143, 231", "partial_volume_Å³": 25.0, "estimated_change_at_a_relaxed_volume_eV": -0.2, "host's_largest_move_Å": "Al 1.22", "without_the_guest": "the glass relaxes back", "atoms_near": "Ti 0.65 0.52 2.29; Al 1.21 -0.13 -2.13; Al -2.24 -1.07 -0.45; Ti 0.97 2.51 -0.64; C 0.01 1.49 -2.45; Al -1.90 1.22 -1.78; Al 1.16 -2.19 1.52; Al 2.81 0.79 0.47; Al -1.74 2.30 0.72; C 1.70 2.16 1.45; Al 1.50 -2.62 -1.10"}, "total_energies_over_the_lowest_site's_on_the_searches'_settings_eV": {"an_even_sample_of_the_places": [["5 Ti", 1.3], ["5 Al", 1.9], ["1 Al, 1 C, 5 Ti", 2.43], ["4 Al, 1 Ti", 2.84], ["3 Al, 2 Ti", 3.57], ["5 Al, 2 Ti", 3.41], ["1 Al, 2 C, 5 Ti", 3.38], ["1 Al, 4 Ti", 4.73], ["4 C, 6 Ti", 4.74], ["2 Al, 1 C, 4 Ti", 5.63]], "one_period_of_the_chain": [{"from": "5 Al, 2 Ti", "site_eV": 3.41, "jump_Å": 2.1, "through": "3 Al, 1 Ti", "converged_saddle_eV": 3.45}, {"from": "5 Al, 2 Ti", "site_eV": 2.59, "jump_Å": 0.5, "through": "3 Al, 3 Ti", "top_eV": 2.58}, {"from": "3 Al, 3 Ti", "site_eV": 2.61, "jump_Å": 1.5, "through": "3 Al, 3 Ti", "rough_path's_top_eV": 3.36}, {"from": "4 Al, 1 Ti", "site_eV": 2.84, "jump_Å": 2.2, "through": "4 Al, 1 Ti", "top_eV": 3.23}, {"from": "5 Al, 2 Ti", "site_eV": 2.51, "jump_Å": 2.2, "through": "3 Al, 2 Ti", "rough_path's_top_eV": 3.02}, {"from": "2 Al, 1 Ti", "site_eV": 2.1, "jump_Å": 1.0, "through": "3 Al, 1 Ti", "top_eV": 2.37}, {"from": "3 Al, 2 Ti", "site_eV": 1.22, "jump_Å": 1.8, "through": "3 Al, 1 Ti", "top_eV": 1.52}, {"from": "4 Al, 1 Ti", "site_eV": 1.48, "jump_Å": 3.0, "through": "3 Al, 1 Ti", "rough_path's_top_eV": 2.17}, {"from": "2 Al, 2 Ti", "site_eV": 1.94, "jump_Å": 0.1, "through": "3 Al, 1 C, 2 Ti", "top_eV": 2.74}, {"from": "2 Al, 1 C, 2 Ti", "site_eV": 2.79, "jump_Å": 0.2, "through": "3 Al, 1 C, 2 Ti", "top_eV": 2.97}, {"from": "3 Al, 1 C, 2 Ti", "site_eV": 2.92, "jump_Å": 0.7, "through": "4 Al, 1 C, 2 Ti", "top_eV": 2.99}, {"from": "4 Al, 1 C, 3 Ti", "site_eV": 3.02, "jump_Å": 1.0, "through": "5 Al, 3 Ti", "top_eV": 3.18}, {"from": "3 Al, 2 Ti", "site_eV": 2.88, "jump_Å": 0.7, "through": "5 Al, 2 Ti", "top_eV": 3.15}, {"from": "5 Al, 2 Ti", "site_eV": 2.89, "jump_Å": 2.0, "through": "5 Al, 1 Ti", "top_eV": 3.49}, {"from": "4 Al, 2 Ti", "site_eV": 3.23, "jump_Å": 1.3, "through": "4 Al, 2 Ti", "top_eV": 3.39}]}}}}, "doubts": ["Some of these results are doubtful; see the notes after them."], "notes_on_the_results": {"doubts": ["In cell 1, at the lowest site one of the host's Al atoms has moved 1.5 Å, to another place. The search can miss lower sites of that sort, and the way to this one wasn't calculated.", "In cell 1, the motion across the highest saddle is chiefly that of the host's atoms, so the guest's own vibrations give a poor prefactor.", "In cell 2, at the lowest site one of the host's Al atoms has moved 2.6 Å, to another place. The search can miss lower sites of that sort, and the way to this one wasn't calculated.", "In cell 2, a site of the chain moved over 1 Å from all its sites when DFT relaxed it, so the chain may not join there as it does on the potential.", "In cell 2, the motion across the highest saddle is chiefly that of the host's atoms, so the guest's own vibrations give a poor prefactor.", "In cell 3, some or all of the glass's moves at the lowest site lead, without the guest, to a state 0.06 eV lower in r²SCAN. That energy counts from the lower glass, and the values that rest on it are unsure by as much.", "In cell 3, at the lowest site one of the host's C atoms has moved 3.5 Å, to another place. The search can miss lower sites of that sort, and the way to this one wasn't calculated.", "In cell 3, a site of the chain moved over 1 Å from all its sites when DFT relaxed it, so the chain may not join there as it does on the potential."]}, "run_times": ["r²SCAN relaxation of the glass alone, in VASP, 3 runs (110 atoms): 512 to 672 s each on 16 vCPUs (AMD EPYC, Intel Xeon).", "a map of the guest's sites and hops on the learned potential PET-MAD-S 1.6, 3 runs (111 atoms): 4,478 to 6,745 s each on 32 vCPUs (Intel Xeon).", "r²SCAN single points, relaxations and vibrations at the guest's sites, in VASP, 9 runs (111 atoms): 417 to 3,419 s each on 32 vCPUs (AMD EPYC, Intel Xeon).", "final r²SCAN single point without spin, in VASP, 11 runs (110 to 111 atoms): 692 to 1,984 s each on 32 vCPUs (AMD EPYC, Intel Xeon).", "final r²SCAN single point with spin, in VASP, 3 runs (110 atoms): 1,358 to 2,277 s each on 32 vCPUs (AMD EPYC, Intel Xeon).", "r²SCAN single points with and without spin, in VASP, 8 runs (110 to 111 atoms): 486 to 705 s each on 16 vCPUs (AMD EPYC, Intel Xeon).", "final PBEsol single point without spin, in VASP, 11 runs (110 to 111 atoms): 258 to 577 s each on 32 vCPUs (AMD EPYC, Intel Xeon).", "final RPBE single point without spin, in VASP, 11 runs (110 to 111 atoms): 236 to 626 s each on 32 vCPUs (AMD EPYC, Intel Xeon).", "r²SCAN relaxation of the glass with its guest taken out, in VASP, 24 runs (110 atoms): 510 to 1,956 s each on 16 vCPUs (AMD EPYC, Intel Xeon).", "r²SCAN single points, saddles and vibrations along the guest's chains of hops, in VASP, 3 runs (111 atoms): 6,547 to 10,099 s each on 32 vCPUs (AMD EPYC, Intel Xeon).", "the guest in the host's atoms' places, on the learned potential PET-MAD-S 1.6, 3 runs (111 atoms): 1,605 to 2,170 s each on 32 vCPUs (AMD EPYC, Intel Xeon).", "r²SCAN single points of the guest's gas or crystal, in VASP (2 atoms): 250 s on 16 vCPUs (Intel Xeon).", "PBEsol single points of the guest's gas or crystal, in VASP (2 atoms): 216 s on 16 vCPUs (AMD EPYC).", "RPBE single points of the guest's gas or crystal, in VASP (2 atoms): 210 s on 16 vCPUs (Intel Xeon)."]}